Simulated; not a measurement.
{"formula": "SnGeO4", "space_group": "Cmmm", "property": "band gap under pressure", "method": {"name": "r²SCAN, from cells of slightly less and more volume with the shape and atoms relaxed, at 0 K", "program": "dft", "known_error": "In our tests of r²SCAN on nine mostly stiff crystals without moments, the gap's dE/d ln V was on average 1.0 eV from the measured one and its dE/dP 7 meV per GPa, though a soft crystal's error per GPa can be many times that."}, "notes": ["The slopes leave out spin–orbit coupling, which can change them.", "The remaining notes are on the crystal's structure and ground state.", "The gap of an oxide of Zn, Cd, In or tetravalent Sn in r²SCAN is often half the real one."], "structure": {"cell": {"a": 6.428, "b": 6.544, "c": 3.043}, "sites": [["Sn", "2a", 0, 0, 0], ["Ge", "2c", 0.5, 0, 0.5], ["O", "4h", 0.2084, 0, 0.5], ["O", "4i", 0, 0.3166, 0]], "relaxed_in": "r²SCAN", "starting_structure": "a calculated one from the Open Quantum Materials Database"}, "values": {"gap_slope_with_pressure_meV_per_GPa": 52.4, "gap_slope_with_log_volume_eV": -11.8, "least_direct_gap_slope_with_log_volume_eV": -11.8, "hydrostatic_bulk_modulus_GPa": 226}, "ground_state": {"method": "r²SCAN", "program": "dft", "energy_above_hull_meV_per_atom": 51, "band_gap_eV": 1.83, "band_gap_with_spin_orbit_eV": 1.84, "magnetic_order": "none"}, "notes_on_the_results": {"notes": ["With 2% less and more volume (steps of 0.02 in ln V), and the shape and atoms relaxed, the pressure changes by +4.76 and −4.28 GPa, which is a bulk modulus of 226 GPa. Each 1% of volume changes a by 0.38%, b by 0.42% and c by 0.20%.", "The r²SCAN gap changes by +242 meV when squeezed and by −232 meV when stretched, so dE/d ln V is −11.84 eV and dE/dP is 52.4 meV per GPa.", "The gap stays direct, so the least direct gap has nearly the same slope.", "The remaining notes are on the crystal's structure and ground state.", "The crystal's relaxation began in space group P2/m with 6 atoms in the primitive cell, and ended within 0.03 Å of the higher symmetry of space group Cmmm."]}, "run_times": {"this_property": ["r²SCAN relaxation in a fixed cell, 7 runs (6 atoms, 560 k-points): from 6 s (1 step) to 8 s (3 steps) on 16 vCPUs (AMD EPYC), summing to 50 s.", "r²SCAN single point with band energies, 3 runs (6 atoms): from 8 s (144 k-points, bands at 127 k-points) to 8 s (128 k-points, bands at 117 k-points) on 4 vCPUs (AMD EPYC), summing to 24 s.", "Together these used 15 vCPU-minutes."]}}